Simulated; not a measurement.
{"formula": "C14H14F6N2O6S2", "space_group": "P-1", "property": "relaxed structure and formation energy", "method": {"name": "r²SCAN+rVV10", "program": "dft", "known_error": "On molecular and organic crystals with hydrogen in our tests, none with a Hubbard U, it put 14 formation energies 0.1 eV per atom below their measured enthalpies, and made volumes 5% too small, on average. Its competing phases and elements may have used any of our builds. Put on one zero, their energies agreed within 0.13 meV per atom in nine of ten, but about one magnetic run in fifty ended in another state."}, "notes": ["The hull is built from a list of measured and predicted phases of these elements, in the same method. Most of those were relaxed by a learned potential and then loosely by DFT, which in a few left the potential's cell as it was.", "The formation energy leaves out zero-point energy, which matters with so much hydrogen, and in our tests those of compounds rich in N–H bonds lay 0.06 to 0.19 eV per atom below their measured enthalpies.", "The cohesive energy is relative to free atoms, and not to free molecules.", "An organic compound can lie far above the hull and still keep, since its bonds change only over high barriers.", "The groups are judged by their atoms' distances, and leave out bonds to metals.", "A label such as C1 counts that element's sites, in the structure's order.", "The formation energy is relative to graphite, H₂ molecules, O₂ molecules, N₂ molecules, orthorhombic S₈ and F₂ molecules.", "Our list of phases has no other structure of this formula, so none was compared.", "In a crystal of molecules, the gap in r²SCAN+rVV10 was typically 35 to 45% narrower than by G₀W₀ in our tests."], "values": {"formation_energy_eV_per_atom": -0.653, "energy_above_hull_meV_per_atom": 247, "cohesive_energy_eV_per_atom": 4.72, "band_gap_eV": 2.97, "gap_is_direct": true, "least_direct_gap_eV": 2.97, "density_g_per_cm3": 1.81, "volume_Å3_per_atom": 10.1, "magnetic_order": "none", "covalent_groups_of_non_metals_per_formula_unit": {"C12H14N2": 1, "CF3O3S": 2}, "dimensions_of_bonding": 0, "is_polar": false, "nearest_neighbours_Å": {"H–N": 1.04, "C–H": 1.08, "C–F": 1.34, "C–N": 1.34, "C–C": 1.37, "O–S": 1.45}, "neighbours": {"C1 and C5": "1 H at 1.08 Å and 2 C at 1.37 to 1.40 Å (C–C–C 119 to 121°)", "C2": "3 C (2 at 1.40 and 1 at 1.48 Å)", "C3": "1 H at 1.08 Å, 1 N at 1.34 Å and 1 C at 1.37 Å (N–C–C 120°)", "C4": "3 F at 1.34 Å and 1 S at 1.85 Å", "C6": "1 N at 1.34 Å and 2 C at 1.39 and 1.48 Å", "C7": "3 H at 1.09 Å and 1 C at 1.48 Å", "H1, H2, H3, H4, H5 and H7": "1 C at 1.08 to 1.09 Å", "H6": "1 N at 1.04 Å, facing 1 O at 1.73 Å (N–H···O 163°)", "O1, O2 and O3": "1 S at 1.45 to 1.46 Å", "N": "1 H at 1.04 Å and 2 C at 1.34 Å (C–N–C 123°)", "S": "3 O (2 at 1.45 and 1 at 1.46 Å) and 1 C at 1.85 Å", "F1, F2 and F3": "1 C at 1.34 Å"}, "lowest_mixture_of_other_formulas": [{"formula": "NH4HF2", "space_group": "Pmna", "share_of_atoms": 0.273, "formation_energy_eV_per_atom": -1.183, "structure_is_from": "the Materials Project"}, {"formula": "C", "share_of_atoms": 0.261}, {"formula": "CO2", "space_group": "Pa-3", "share_of_atoms": 0.171, "formation_energy_eV_per_atom": -1.384, "structure_is_from": "the Materials Project"}, {"formula": "NH4(HF)3F", "space_group": "R3c", "share_of_atoms": 0.136, "formation_energy_eV_per_atom": -1.365, "structure_is_from": "the Materials Project"}, {"formula": "(H3O)F", "space_group": "Pnma", "share_of_atoms": 0.114, "formation_energy_eV_per_atom": -1.363, "structure_is_from": "the Materials Project"}, {"formula": "S", "share_of_atoms": 0.045}], "energy_above_that_mixture_meV_per_atom": 247}, "measured": ["Measured at 173 K: a = 6.873 Å, b = 8.307 Å, c = 8.877 Å, α = 77.25°, β = 88.99° and γ = 75.45° (Li et al., Chemical science, 2022; COD 1567109). The relaxed volume is 7.0% smaller. In the measured cell, the relaxed fractional coordinates put the farthest atom 0.37 Å from its measured place.", "Measured: volume 10.87 Å³/atom (173 K, diffraction)."], "structure": {"cell": {"a": 6.672, "b": 7.996, "c": 8.687, "alpha": 78.92, "beta": 90.64, "gamma": 78.21}, "sites": [["C", "2i", 0.0066, 0.0651, 0.2789], ["C", "2i", 0.0665, 0.9504, 0.5693], ["C", "2i", 0.1235, 0.845, 0.8467], ["C", "2i", 0.1229, 0.3907, 0.7513], ["C", "2i", 0.2692, 0.8706, 0.5523], ["C", "2i", 0.3957, 0.7809, 0.6821], ["C", "2i", 0.3872, 0.3063, 0.3257], ["H", "2i", 0.0773, 0.8296, 0.9665], ["H", "2i", 0.1615, 0.0078, 0.2548], ["H", "2i", 0.3363, 0.8765, 0.4392], ["H", "2i", 0.2949, 0.2857, 0.2294], ["H", "2i", 0.3286, 0.2575, 0.4382], ["H", "2i", 0.4103, 0.7099, 0.924], ["H", "2i", 0.3756, 0.4469, 0.3121], ["O", "2i", 0.274, 0.1339, 0.9815], ["O", "2i", 0.4283, 0.1398, 0.7255], ["O", "2i", 0.4816, 0.3483, 0.8869], ["N", "2i", 0.3172, 0.7712, 0.8245], ["S", "2i", 0.3527, 0.2332, 0.8472], ["F", "2i", -0.016, 0.3088, 0.7042], ["F", "2i", 0.0343, 0.4876, 0.8516], ["F", "2i", 0.1707, 0.4979, 0.6253]], "relaxed_in": "r²SCAN+rVV10", "before_relaxation": {"source": "a measured one from the Crystallography Open Database", "space_group": "P-1", "cell": {"a": 6.873, "b": 8.307, "c": 8.877, "alpha": 77.25, "beta": 88.99, "gamma": 75.45}, "sites": [["C", "2i", 0.0165, 0.0538, 0.2818], ["C", "2i", 0.0635, 0.9543, 0.572], ["C", "2i", 0.1053, 0.863, 0.8462], ["C", "2i", 0.1537, 0.3946, 0.7406], ["C", "2i", 0.2654, 0.8744, 0.5625], ["C", "2i", 0.3855, 0.7907, 0.6948], ["C", "2i", 0.3963, 0.2966, 0.305], ["H", "2i", 0.0529, 0.8575, 0.9439], ["H", "2i", 0.1516, 0.0031, 0.2716], ["H", "2i", 0.3209, 0.8769, 0.466], ["H", "2i", 0.3249, 0.2706, 0.2253], ["H", "2i", 0.3438, 0.2578, 0.4035], ["H", "2i", 0.3732, 0.7388, 0.9146], ["H", "2i", 0.3798, 0.4177, 0.2861], ["O", "2i", 0.2747, 0.137, 0.9656], ["O", "2i", 0.4453, 0.1384, 0.7252], ["O", "2i", 0.4897, 0.3279, 0.8875], ["N", "2i", 0.2998, 0.7893, 0.832], ["S", "2i", 0.3638, 0.23, 0.8412], ["F", "2i", 0.0171, 0.3281, 0.6906], ["F", "2i", 0.0618, 0.4939, 0.8334], ["F", "2i", 0.2095, 0.4956, 0.6214]]}}, "notes_on_the_results": {"notes": ["DFT reaches this structure both by itself and after a learned potential has taken the relaxation's first steps. No distortion of lower symmetry was looked for, except any that an order of spins or orbitals brings, so the crystal may be unstable against one.", "Its volume ends 7% smaller than in the measured structure from which it began. The calculation leaves out thermal and zero-point expansion.", "The strongest bonds, judged by their lengths, form separate C₁₂H₁₄N₂ and CF₃SO₃ groups, and the shortest contact between those is H–O at 1.73 Å. Between atoms other than H it is F–F at 2.66 Å.", "No moments survive from a start with parallel spins.", "The band gap is direct, at the zone-boundary point k = (0.5, 0, −0.5). Here k is in the reciprocal axes of the conventional cell."]}, "run_times": {"relaxation_and_ground_state": ["The learned potential PET-MAD, first guess at the structure, which DFT may not use (44 atoms): 26 s on 4 vCPUs (AMD EPYC).", "r²SCAN+rVV10 single point, 2 runs (44 atoms, 24 k-points, spin-polarised): 11 to 12 s each on 16 vCPUs (AMD EPYC).", "r²SCAN+rVV10 relaxation, 5 runs (44 atoms): from 11 s (24 k-points, 2 steps) to 34 s (24 k-points, 15 steps) on 16 vCPUs (AMD EPYC), summing to 1.7 min.", "r²SCAN+rVV10 single point with band energies, 2 runs (44 atoms, 24 k-points): 12 s (bands at 38 k-points) and 21 s (bands at 93 k-points) on 16 vCPUs (AMD EPYC).", "Together these used 44 vCPU-minutes."]}}